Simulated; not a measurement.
{"formula": "Pb3Bi(PO4)3", "space_group": "Cc", "property": "relaxed structure and ground state", "method": {"name": "B3LYP", "program": "dft", "in_general": "The crystal is relaxed with density functional theory in a plane-wave PAW code, using B3LYP, a hybrid functional that was fitted to molecules, with a fifth of exact exchange, with spin. DFT starts from a learned potential's guess (PET-MAD or PET-OMat) where that lies near the starting structure, and from the starting structure too where the guess goes far. A few collinear magnetic orders are tried wherever a moment survives, and the relaxation keeps the starting symmetry unless such an order lowers it. All this is at 0 K, for perfectly ordered crystals, without zero-point energy, spin–orbit coupling, a Hubbard U or long-range dispersion forces. Here r²SCAN relaxes each crystal first and searches its magnetic orders. B3LYP then relaxes it again on a coarser k-mesh, and its energy is corrected to the usual mesh by the change that r²SCAN shows between the two. In HSE06, where we tested it, that leaves an error of about 2 meV per atom in an insulator, and up to 20 in a metal. Where both functionals give a crystal no moments and a gap of over 0.15 eV, and r²SCAN shows that the coarser mesh displaces its structure, that is corrected in the same way.", "caveats": ["Spin–orbit coupling, which is left out, may narrow this gap. In our tests on 266 insulators with bismuth, pooled over methods from PBE and r²SCAN to hybrids and G₀W₀, it took 0.45 eV off the gap in the median, and up to 1.7.", "The real crystal is cubic, with Pb and Bi mixed on one site. This is an ordered model of it."]}, "values": {"volume_Å3_per_atom": 15.73, "density_g_per_cm3": 6.2, "formation_energy_eV_per_atom": -2.041, "band_gap_eV": 5.35, "least_direct_gap_eV": 5.43, "magnetic_order": "none"}, "structure": {"cell": {"a": 10.628, "b": 15.005, "c": 9.186, "beta": 125.29}, "sites": [["Pb", "4a", 0, 0.0042, 0], ["Pb", "4a", 0.0868, 0.4234, 0.8485], ["Pb", "4a", 0.0972, 0.2523, 0.1822], ["Bi", "4a", 0.3383, 0.163, 0.8442], ["P", "4a", 0.2507, 0.3704, 0.5963], ["P", "4a", 0.3156, 0.0615, 0.4721], ["P", "4a", 0.4464, 0.3098, 0.2131], ["O", "4a", 0.0452, 0.1276, 0.6824], ["O", "4a", 0.0823, 0.3447, 0.4394], ["O", "4a", 0.162, 0.0769, 0.2919], ["O", "4a", 0.2551, 0.4058, 0.7559], ["O", "4a", 0.274, 0.334, 0.0913], ["O", "4a", 0.2919, 0.0726, 0.6235], ["O", "4a", 0.3032, 0.4434, 0.5251], ["O", "4a", 0.3507, 0.2855, 0.6505], ["O", "4a", 0.3729, 0.0361, -0.0117], ["O", "4a", 0.4405, 0.1249, 0.4997], ["O", "4a", 0.4665, 0.213, 0.1699], ["O", "4a", 0.5018, 0.3192, 0.4088]], "relaxed_in": "B3LYP", "starting_structure": "a calculated one from the Materials Project", "before_relaxation": {"space_group": "Cc", "cell": {"a": 10.587, "b": 14.959, "c": 9.133, "beta": 125.32}, "sites": [["Pb", "4a", 0, 0.0028, 0], ["Pb", "4a", 0.0849, 0.427, 0.8633], ["Pb", "4a", 0.1113, 0.2498, 0.2033], ["Bi", "4a", 0.339, 0.1659, 0.8565], ["P", "4a", 0.2539, 0.3718, 0.611], ["P", "4a", 0.3186, 0.0629, 0.4808], ["P", "4a", 0.4476, 0.31, 0.2259], ["O", "4a", 0.0512, 0.1249, 0.7032], ["O", "4a", 0.0855, 0.3457, 0.4472], ["O", "4a", 0.168, 0.0782, 0.293], ["O", "4a", 0.2547, 0.4061, 0.771], ["O", "4a", 0.2728, 0.3321, 0.095], ["O", "4a", 0.2838, 0.076, 0.6251], ["O", "4a", 0.3099, 0.4476, 0.5456], ["O", "4a", 0.3568, 0.2863, 0.668], ["O", "4a", 0.3775, 0.0361, 0.0036], ["O", "4a", 0.448, 0.1262, 0.515], ["O", "4a", 0.4724, 0.2127, 0.1838], ["O", "4a", 0.4931, 0.3193, 0.42]]}}, "notes_on_the_results": {"notes": ["Relaxed Pb₃Bi(PO₄)₃: space group Cc, 38 atoms in the primitive cell, 15.73 Å³ per atom, 6.20 g/cm³", "Neighbours: Pb1, Pb2 and Pb3 have 6 O at 2.35 to 2.86 Å. Bi has 6 O (3 at 2.21 to 2.24 and 3 at 2.58 to 2.62 Å). P1, P2 and P3 have 4 O at 1.53 to 1.56 Å. O1, O8 and O11 have 1 P at 1.55 Å, 1 Pb at 2.45 to 2.53 Å and 1 Bi at 2.58 to 2.62 Å. O2, O6 and O9 have 1 P at 1.56 Å, 1 Bi at 2.21 to 2.24 Å (P–O–Bi 144 to 146°) and 1 Pb at 2.79 to 2.86 Å. O3, O4, O5, O7, O10 and O12 have 1 P at 1.53 to 1.54 Å and 2 Pb (1 at 2.35 to 2.45 and 1 at 2.69 to 2.78 Å). The shortest Pb–Pb distance is 3.95 Å and Pb–Bi 4.00 Å.", "Formation energy: −2.041 eV per atom, from fcc Pb (space group Fm-3m), rhombohedral Bi (space group R-3m), black P (space group Cmce; measured enthalpies usually start from red P or else from white P, which lies higher) and O₂ molecules.", "Magnetism: no moments.", "r²SCAN had relaxed the crystal to 14.87 Å³ per atom.", "Band gap (B3LYP): 5.35 eV, indirect, from the zone-boundary point k = (1, 0, −0.5) to a point near k = (0.05, 0.47, 0.23). The least direct gap is 5.43 eV, at a point near k = (0.06, 1, −0.46). Spin–orbit coupling, which is left out, may narrow this gap. In our tests on 266 insulators with bismuth, pooled over methods from PBE and r²SCAN to hybrids and G₀W₀, it took 0.45 eV off the gap in the median, and up to 1.7. On this structure r²SCAN's gap is 4.15 eV, and its least direct gap is 4.24 eV. Here k is in the reciprocal axes of the conventional cell."]}, "run_times": {"this_calculation": ["The learned potential PET-MAD, first guess at the structure, which DFT may not use (38 atoms): 12 s on 4 vCPUs (Intel Xeon).", "r²SCAN single point, 3 runs (38 atoms): from 20 s to 34 s (both of those: 4×4×4 k-mesh) on 16 vCPUs, summing to 84 s.", "r²SCAN single point (38 atoms, 8 k-points): 13 s on 4 vCPUs (AMD EPYC).", "r²SCAN relaxation (38 atoms, 3×3×3 k-mesh, 5 steps): 31 s on 16 vCPUs (AMD EPYC).", "B3LYP relaxation (38 atoms, 8 k-points, 7 steps): 3.0 min on 16 vCPUs (Intel Xeon).", "r²SCAN single point with band energies, 3 runs (38 atoms, 3×3×3 k-mesh): from 33 s (bands at 63 k-points) to 96 s (bands at 53 k-points) on 16 vCPUs, summing to 3.2 min.", "B3LYP single point with band energies (38 atoms, 2×2×2 k-mesh, bands at 3 k-points): 1.8 min on 16 vCPUs (Intel Xeon).", "Together these used 2.7 vCPU-hours."]}}